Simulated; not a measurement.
{"reaction": "[Ga(H₂O)₆]³⁺ + C₅H₇NO₄²⁻ ⇌ [Ga(C₅H₇NO₄)(H₂O)₃]⁺ + 3 H₂O", "what": "Binding of C₅H₇NO₄²⁻, to give Ga(III) with 1 × L-glutamate, at a net charge of +1", "ligand": {"name": "L-glutamate", "as_a_neutral_molecule": "C₅H₉NO₄", "SMILES_without_its_movable_protons,_and_with_its_donors_numbered": "[NH2:1][C@@H](CCC([O-:4])=[O:5])C([O-:2])=[O:3]"}, "about": "An equilibrium in water at 25 °C and infinite dilution, of the sort that decides what wet etches, cleans and polishes dissolve and keep in solution. A complex here has one central atom, and is given in its lowest form found, with whatever number of bound waters that has. Ions and ligands are crossed to fill series, so many of these species would really precipitate, polymerise or react further, or form too slowly to be seen, and none of that is considered.", "series": ["Binding of C₅H₇NO₄²⁻, to give M(III) with 1 × L-glutamate, at a net charge of +1", "Binding of L, with a charge of −2, to give Ga(III) with 1 × L, at a net charge of +1", "Binding of C₅H₇NO₄²⁻, to give Ga(III) with n × L-glutamate, at a net charge of +3 − 2n"], "method": {"solvent": "There are two models of the water, both inside a continuum. The fuller one gives each solute 12 explicit outer waters, beyond any that are bound to its centre. The other has no outer waters. The continuum has no hydrogen bonds, and hydrates small or highly charged ions too weakly, so without outer waters a reaction that neutralises charge is often too favourable by many powers of ten.", "structures": "The learned potential OrbMol-v2, with a cheap continuum and corrections from DFT, searched the number of bound waters, the donors, the protons' places, the shape and the conformation. The lowest forms were then relaxed in B3LYP-D4 by PySCF, in C-PCM water with SMD's radii, with def2-SVP on H to F, def2-TZVP on heavier atoms (less the main groups' f functions), and diffuse functions on N, chalcogens and halogens. They were ranked by their free energy in ωB97M-V, the main method, less 8 kJ/mol for each bound water, which is our estimate of its gain from outer waters. The lowest was given outer waters, as were any close second and any likely form with one or two more bound waters, which may last only among outer ones. The lowest of those was then taken, by that method and the potential's vibrations, or by DFT's own where those were in doubt. It's used in every method. The model with no outer waters uses the form from which that cluster was begun, which needn't be its own lowest. Except under its clusters, a species is described below as it is with no outer waters.", "outer_waters": "The learned potential searched about 250 arrangements of the outer waters on that form, and B3LYP-D4 relaxed the whole of the likeliest cluster in which the solute keeps its protons and ligands. Its vibrations are from one-sided differences of DFT's forces, less the potential's estimate of their anharmonic error. A solute X has the chemical potential of X(H₂O)₁₂, less that of (H₂O)₁₂ at a twelfth of the liquid's concentration. One minimum so stands for the liquid's many arrangements. Bound waters may come off as it relaxes, which leaves more than 12 outer ones, and those further ones are subtracted at water's own chemical potential. The solute's conformation isn't searched again among the waters, so it may keep an inner hydrogen bond that they would really open. A free ligand, or an ion with only water's ligands, usually has the mean of two or three independent searches. Any CCSD(T) value with outer waters is ωB97M-V's, plus what CCSD(T) changes in the reaction without them, in which each proton is for this counted as H₃O⁺ less H₂O. There is none if a species has another form among the waters.", "free_energies": "All methods share the terms for nuclear motion: a rigid rotor with B3LYP-D4's unscaled harmonic vibrations, from differences of its forces, with Grimme's free-rotor entropy for modes under about 100 cm⁻¹. Small imaginary wavenumbers, which waters' nearly free turns often give, count as real. The terms include the spin's multiplicity and the symmetry number, which for a complex and its clusters is that of its donors on the nearest ideal polyhedron, halved if it's chiral and its ligand isn't. A linear complex has the whole molecule's, if that is larger. Other forms, conformers and orbital degeneracy aren't counted. Solutes are at 1 mol/L, and water is the pure liquid.", "energies": "Final energies are single points by PySCF, in the def2-TZVPD basis with density fitting, in SMD's continuum of water at 25 °C, with SMD18's radii for Br and I and at least 2 Å for each metal. Elements past Kr have def2's scalar-relativistic core potentials, and there is no other relativity, no spin–orbit coupling and no counterpoise correction. The second continuum is C-PCM, with 1.2 times the van der Waals radii (1.32 Å for H, and at least 2.4 Å for metals) and no surface tensions. The values in a vacuum are on the same structures. There most ions with two or more negative charges don't bind their last electrons, which only the basis holds in.", "water": "With outer waters, a water molecule's chemical potential is the step from (H₂O)₁₂ to (H₂O)₁₃, by the means of about 16 searches of each. Without them, it's that of one molecule in the continuum, at 55.34 mol/L.", "properties": "Charges, spins and Wiberg's bond orders are of ωB97M-V's orbitals in SMD, in intrinsic atomic orbitals that are built on the free atoms' Hartree–Fock orbitals. The frontier levels are that calculation's too, where the lowest empty one is often a diffuse state, and the dipole is about the centre of mass.", "tests": "Of 464 species that were searched again with twice the starts, 13 came out over 14 kJ/mol lower with outer waters, which is 2.5 powers of ten in a constant, and 13 as much higher. The largest fall was 25 kJ/mol. Of 925 searches of outer waters on ions that had several, 1 ended over 25 kJ/mol above their middle one, or the lower of two. Such a stray is left out, but wouldn't be noticed in a complex with a ligand, which nearly always has only one. In 189 reactions with no outer waters, ωB97M-V/def2-QZVPPD was 2.9 kJ/mol from the main method on average (4.2% of their free energies' mean size). In 189 reactions with no outer waters, ωB97M-V by Psi4 was 0.9 kJ/mol from the main method on average (1.3% of their free energies' mean size).", "runs": "The runs below include those on rival forms, whose warnings needn't apply to the forms that are used."}, "results": [{"model": "with 12 outer waters", "equation": "[Ga(H₂O)₆]³⁺ + C₅H₇NO₄²⁻ ⇌ [Ga(C₅H₇NO₄)(H₂O)₃]⁺ + 3 H₂O", "known_error": "Against 553 binding constants that were measured, or follow from measured constants, ωB97M-V's values with 12 outer waters were 2.5 powers of ten off on average (50% of their mean size), with a mean error of +1.8. The other methods' average misses were: PBE0-D3(BJ) 3.3, r²SCAN-D4 2.9, CCSD(T) 2.5 (on 131). Between like-charged cases that differ only in the ion or the ligand, the 2741 changes were off by 67% of their measured mean size, and 92% of the 1754 of a power of ten or more had the right sign. Within one oxidation state, the 2708 changes were off by 67% of their measured mean size, and 92% of the 1736 of a power of ten or more had the right sign. The check of ωB97M-V, whose marks were 2 powers of ten, 50% and 85%, was missed. For the 172 with a ligand that we class, like this one, as binding by two donors, the mean error was +2.3, with a standard deviation of 1.8. For the 22 with this case's charges, the mean error was +1.6, with a standard deviation of 1.7. For the 7 with this ion, the mean error was +3.3, with a standard deviation of 3.2. For the 4 with this ligand, the mean error was +2.7.", "scatter": "Independent searches of one solute's outer waters scatter by about 6 kJ/mol, which here is a standard deviation of about 1.3 in the value.", "log₁₀ K of binding": {"ωB97M-V": 10.8, "PBE0-D3(BJ)": 12.9, "r²SCAN-D4": 10.9}, "agreement": "The 3 methods agree in sign, and span 2.1, or 19% of ωB97M-V's value. They share the structures and the model of the water, whose errors aren't in that spread."}, {"model": "with no outer waters", "equation": "[Ga(H₂O)₆]³⁺ + C₅H₇NO₄²⁻ ⇌ [Ga(C₅H₇NO₄)(H₂O)₃]⁺ + 3 H₂O", "known_error": "Against 553 binding constants that were measured, or follow from measured constants, ωB97M-V's values with no outer waters were 9.3 powers of ten off on average (185% of their mean size), with a mean error of +9.3. The other methods' average misses were: PBE0-D3(BJ) 10.0, r²SCAN-D4 10.1, LC-ωPBE-D3(BJ) 10.4, CCSD(T) 9.1 (on 188). Between like-charged cases that differ only in the ion or the ligand, the 2741 changes were off by 121% of their measured mean size, and 93% of the 1754 of a power of ten or more had the right sign. Within one oxidation state, the 2708 changes were off by 120% of their measured mean size, and 93% of the 1736 of a power of ten or more had the right sign. The check of ωB97M-V, whose marks were 2 powers of ten, 50% and 85%, was missed. For the 172 with a ligand that we class, like this one, as binding by two donors, the mean error was +9.8, with a standard deviation of 4.6. For the 22 with this case's charges, the mean error was +14.4, with a standard deviation of 6.3. For the 7 with this ion, the mean error was +16.2, with a standard deviation of 8.6. For the 4 with this ligand, the mean error was +13.5.", "log₁₀ K of binding": {"ωB97M-V": 31.6, "PBE0-D3(BJ)": 32.9, "r²SCAN-D4": 31.4, "LC-ωPBE-D3(BJ)": 33.7}, "agreement": "The 4 methods agree in sign, and span 2.3, or 7% of ωB97M-V's value. They share the structures and the model of the water, whose errors aren't in that spread.", "in_another_continuum": {"ωB97M-V in C-PCM": 46.3}}], "free_energy's_parts_kJ_per_mol": {"ωB97M-V energy in a vacuum": -2400.4, "ωB97M-V SMD solvation": 2252.9, "B3LYP-D4 nuclear motion, with spin and symmetry": -33.0, "total with no outer waters": -180.5, "ωB97M-V change to the model with outer waters": 119.0, "total with 12 outer waters": -61.5}, "species": [{"species": "[Ga(H₂O)₆]³⁺", "spin": "singlet", "coordination_number": 6, "shape": "octahedral", "bonds_to_the_centre": [{"donor": "H₂O", "B3LYP-D4_lengths_Å": [1.991, 1.992, 1.993, 1.997, 1.997, 1.997], "ωB97M-V_bond_orders": [0.4, 0.4, 0.4, 0.41, 0.41, 0.41]}], "ωB97M-V_charges_e": {"Ga": 1.45, "H₂O, on average": 0.26}, "most_positive_proton": {"on": "O", "ωB97M-V_charge_e": 0.459, "B3LYP-D4_bond_length_Å": 0.974}, "ωB97M-V_levels_eV": {"highest filled": -13.334, "lowest empty": 0.024}, "ωB97M-V_dipole_D": 5.44, "ωB97M-V_SMD_solvation_energy_kJ_per_mol": -2002.0, "B3LYP-D4_zero_point_energy_kJ_per_mol": 399.4, "symmetry_number": 24, "searched": {"relaxations by the learned potential": 264, "constitutions ranked by DFT": 7, "forms that DFT began to relax": 4}, "its_clusters_with_outer_waters": [{"hydrogen_bonds_given_to_the_outer_waters": 12, "hydrogen_bonds_taken_from_them": 1, "ωB97M-V_charge_on_them_e": 1.03, "B3LYP-D4_bonds_to_the_centre_Å": {"H₂O": [1.981, 1.985, 1.989, 1.994, 2.031, 2.034]}, "ωB97M-V_chemical_potential_less_that_with_no_outer_waters_kJ_per_mol": -91.6}, {"hydrogen_bonds_given_to_the_outer_waters": 12, "hydrogen_bonds_taken_from_them": 2, "ωB97M-V_charge_on_them_e": 1.04, "B3LYP-D4_bonds_to_the_centre_Å": {"H₂O": [1.981, 1.982, 1.991, 1.997, 2.013, 2.026]}, "ωB97M-V_chemical_potential_less_that_with_no_outer_waters_kJ_per_mol": -92.7}, {"hydrogen_bonds_given_to_the_outer_waters": 12, "hydrogen_bonds_taken_from_them": 1, "ωB97M-V_charge_on_them_e": 1.04, "B3LYP-D4_bonds_to_the_centre_Å": {"H₂O": [1.988, 1.988, 1.991, 1.993, 2.008, 2.031]}, "ωB97M-V_chemical_potential_less_that_with_no_outer_waters_kJ_per_mol": -103.5}]}, {"species": "C₅H₇NO₄²⁻", "spin": "singlet", "most_positive_proton": {"on": "N", "ωB97M-V_charge_e": 0.292, "B3LYP-D4_bond_length_Å": 1.022}, "ωB97M-V_most_negative_donor's_charge_e": -0.79, "ωB97M-V_levels_eV": {"highest filled": -8.97, "lowest empty": 1.193}, "ωB97M-V_dipole_D": 11.01, "ωB97M-V_SMD_solvation_energy_kJ_per_mol": -866.5, "B3LYP-D4_zero_point_energy_kJ_per_mol": 330.0, "symmetry_number": 1, "searched": {"relaxations by the learned potential": 220, "constitutions ranked by DFT": 1, "forms that DFT began to relax": 5}, "its_clusters_with_outer_waters": [{"hydrogen_bonds_given_to_the_outer_waters": 0, "hydrogen_bonds_taken_from_them": 9, "ωB97M-V_charge_on_them_e": -0.71, "ωB97M-V_chemical_potential_less_that_with_no_outer_waters_kJ_per_mol": -39.1}, {"hydrogen_bonds_given_to_the_outer_waters": 1, "hydrogen_bonds_taken_from_them": 10, "ωB97M-V_charge_on_them_e": -0.72, "ωB97M-V_chemical_potential_less_that_with_no_outer_waters_kJ_per_mol": -47.2}, {"hydrogen_bonds_given_to_the_outer_waters": 1, "hydrogen_bonds_taken_from_them": 10, "ωB97M-V_charge_on_them_e": -0.74, "ωB97M-V_chemical_potential_less_that_with_no_outer_waters_kJ_per_mol": -45.8}]}, {"species": "[Ga(C₅H₇NO₄)(H₂O)₃]⁺", "spin": "singlet", "coordination_number": 6, "shape": "octahedral", "opposite_each_other": ["H₂O and amine N of C₅H₇NO₄", "H₂O and carboxyl O (like atom 2) of C₅H₇NO₄", "H₂O and carboxyl O (like atom 4) of C₅H₇NO₄"], "bonds_to_the_centre": [{"donor": "carboxyl O (like atom 4) of C₅H₇NO₄", "B3LYP-D4_lengths_Å": [1.93], "ωB97M-V_bond_orders": [0.5]}, {"donor": "carboxyl O (like atom 2) of C₅H₇NO₄", "B3LYP-D4_lengths_Å": [1.962], "ωB97M-V_bond_orders": [0.45]}, {"donor": "amine N of C₅H₇NO₄", "B3LYP-D4_lengths_Å": [2.046], "ωB97M-V_bond_orders": [0.43]}, {"donor": "H₂O", "B3LYP-D4_lengths_Å": [2.034, 2.037, 2.066], "ωB97M-V_bond_orders": [0.38, 0.37, 0.35]}], "ωB97M-V_charges_e": {"Ga": 1.32, "C₅H₇NO₄": -1.02, "H₂O, on average": 0.23}, "most_positive_proton": {"on": "O", "ωB97M-V_charge_e": 0.451, "B3LYP-D4_bond_length_Å": 0.974}, "ωB97M-V_levels_eV": {"highest filled": -10.201, "lowest empty": 0.377}, "ωB97M-V_dipole_D": 25.55, "ωB97M-V_SMD_solvation_energy_kJ_per_mol": -523.2, "B3LYP-D4_zero_point_energy_kJ_per_mol": 546.6, "symmetry_number": 1, "searched": {"relaxations by the learned potential": 264, "constitutions ranked by DFT": 32, "forms that DFT began to relax": 9}, "other_forms": [{"form": "[Ga(C₅H₈NO₄)(OH)(H₂O)₃]⁺", "spin": "singlet", "shape": "octahedral", "donors": {"amine N of C₅H₈NO₄": 1, "carboxyl O (like atom 2) of C₅H₈NO₄": 1, "OH": 1, "H₂O": 3}, "the_ligands'_movable_protons_are_on": {"carboxyl O (like atom 4)": 1}, "free_energy_above_it_with_no_outer_waters_kJ_per_mol": {"ωB97M-V": 6.7, "PBE0-D3(BJ)": 4.3, "r²SCAN-D4": 0.0, "LC-ωPBE-D3(BJ)": 8.3}}, {"form": "[Ga(C₅H₈NO₄)(OH)(H₂O)₂]⁺", "spin": "singlet", "shape": "octahedral", "donors": {"amine N of C₅H₈NO₄": 1, "carboxyl O (like atom 4) of C₅H₈NO₄": 1, "carboxyl O (like atom 2) of C₅H₈NO₄": 1, "H₂O": 2, "OH": 1}, "the_ligands'_movable_protons_are_on": {"carboxyl O (like atom 4)": 1}, "free_energy_above_it_with_no_outer_waters_kJ_per_mol": {"ωB97M-V": 4.5, "PBE0-D3(BJ)": 5.9, "r²SCAN-D4": 4.7, "LC-ωPBE-D3(BJ)": 6.9}}], "B3LYP-D4_harmonic_wavenumbers_cm⁻¹": "42 58 96 111 132 157 165 168 180 184 201 218 229 240 246 274 292 315 320 360 378 402 451 478 486 503 514 520 613 616 680 687 694 719 753 762 791 834 913 920 969 1012 1070 1095 1129 1167 1210 1240 1322 1327 1347 1365 1383 1397 1442 1455 1579 1593 1596 1610 1648 1686 3063 3070 3107 3123 3131 3472 3534 3716 3719 3724 3789 3792 3794", "B3LYP-D4_atoms_Å": "Ga 0.000 0.000 0.000; N -1.522 -0.946 0.988; C -1.674 -2.275 0.347; C -2.739 -2.254 -0.773; C -2.920 -0.945 -1.567; C -1.741 -0.464 -2.397; O -0.736 0.094 -1.781; O -1.752 -0.566 -3.628; C -0.289 -2.746 -0.142; O 0.635 -1.842 -0.229; O -0.117 -3.931 -0.425; H -2.408 -0.432 1.017; H -1.231 -1.057 1.963; H -1.990 -3.012 1.097; H -3.710 -2.466 -0.303; H -2.532 -3.088 -1.459; H -3.762 -1.099 -2.254; H -3.209 -0.125 -0.890; O -0.713 1.856 0.443; O 1.023 0.158 1.788; O 1.695 0.740 -0.845; H -1.082 2.329 -0.325; H -0.112 2.480 0.886; H 1.642 -0.576 1.949; H 1.524 0.976 1.952; H 1.559 1.063 -1.754; H 2.160 1.447 -0.365", "forms_compared_with_outer_waters": {"about": "Each is from its own search, and as DFT left it. Their free energies are by ωB97M-V and the learned potential's vibrations, and are unsure by about 10 kJ/mol. ", "forms": [{"form": "[Ga(C₅H₇NO₄)(H₂O)₃]⁺", "spin": "singlet", "shape": "octahedral", "donors": {"amine N of C₅H₇NO₄": 1, "carboxyl O (like atom 4) of C₅H₇NO₄": 1, "carboxyl O (like atom 2) of C₅H₇NO₄": 1, "H₂O": 3}, "free_energy_kJ_per_mol": 0}, {"form": "[Ga(C₅H₈NO₄)(OH)(H₂O)₃]⁺", "spin": "singlet", "shape": "octahedral", "donors": {"amine N of C₅H₈NO₄": 1, "carboxyl O (like atom 2) of C₅H₈NO₄": 1, "OH": 1, "H₂O": 3}, "the_ligands'_movable_protons_are_on": {"carboxyl O (like atom 4)": 1}, "free_energy_kJ_per_mol": 8}]}, "its_clusters_with_outer_waters": [{"hydrogen_bonds_given_to_the_outer_waters": 6, "hydrogen_bonds_taken_from_them": 5, "ωB97M-V_charge_on_them_e": 0.28, "B3LYP-D4_bonds_to_the_centre_Å": {"carboxyl O (like atom 4) of C₅H₇NO₄": [1.952], "carboxyl O (like atom 2) of C₅H₇NO₄": [2.011], "amine N of C₅H₇NO₄": [2.06], "H₂O": [1.996, 2.018, 2.025]}, "ωB97M-V_chemical_potential_less_that_with_no_outer_waters_kJ_per_mol": -48.0}], "the_first_cluster's_B3LYP-D4_atoms_Å": "Ga 0.000 0.000 0.000; N -1.781 -0.754 0.708; C -2.002 -2.081 0.089; C -2.869 -1.991 -1.188; C -2.716 -0.733 -2.064; C -1.342 -0.491 -2.659; O -0.419 0.006 -1.906; O -1.122 -0.746 -3.858; C -0.642 -2.747 -0.158; O 0.391 -1.967 -0.144; O -0.580 -3.964 -0.356; H -2.628 -0.164 0.628; H -1.652 -0.878 1.716; H -2.526 -2.738 0.797; H -3.921 -2.025 -0.871; H -2.691 -2.896 -1.787; H -3.430 -0.825 -2.893; H -2.996 0.162 -1.491; O -0.489 1.964 0.033; O 0.610 0.177 1.916; O 1.891 0.348 -0.537; H -0.109 2.477 -0.770; H -0.196 2.431 0.833; H 0.589 -0.680 2.461; H 1.530 0.535 2.006; H 2.083 0.793 -1.411; H 2.496 0.700 0.164; O 2.286 1.421 -2.925; H 3.178 1.711 -3.170; H 2.069 0.634 -3.507; O 0.577 -2.048 3.270; H 0.948 -1.922 4.175; H 1.243 -2.579 2.782; O 2.344 -2.531 -2.163; H 1.676 -2.285 -1.488; H 3.169 -2.147 -1.830; O -4.345 0.701 0.784; H -4.510 0.959 1.703; H -4.017 1.521 0.343; O 2.017 -5.011 -0.580; H 1.080 -4.722 -0.488; H 2.362 -4.380 -1.240; O 2.431 -3.011 1.412; H 2.506 -3.868 0.941; H 1.813 -2.517 0.832; O 3.183 0.935 1.717; H 3.642 1.724 2.042; H 3.745 0.143 1.944; O 0.375 3.177 -2.068; H 0.787 4.037 -1.898; H 1.087 2.612 -2.457; O 4.448 -1.372 2.236; H 3.783 -2.023 1.898; H 5.242 -1.516 1.700; O -3.165 2.772 -0.559; H -2.243 2.531 -0.335; H -3.282 3.671 -0.216; O 1.613 -0.792 -4.266; H 0.628 -0.759 -4.181; H 1.887 -1.451 -3.588; O 1.633 -1.675 5.795; H 1.842 -0.745 5.975; H 1.018 -1.928 6.503"}], "run_times": ["a search by a learned potential (OrbMol-v2, with a cheap continuum), with single points by B3LYP-D4 in C-PCM water in PySCF, 2 runs (3 to 22 atoms): 18 to 231 s each on 8 vCPUs (AMD EPYC).", "relaxation of the likeliest forms by B3LYP-D4 in C-PCM water, in PySCF, 3 runs (17 to 27 atoms): 287 to 477 s each on 8 vCPUs (AMD EPYC, Intel Xeon).", "a search by a learned potential (OrbMol-v2, with a cheap continuum), with single points and forces by B3LYP-D4 in C-PCM water in PySCF (22 atoms): 124 s on 8 vCPUs (Intel Xeon).", "relaxation of the likeliest forms by B3LYP-D4 in C-PCM water, in PySCF (3 atoms): 17 s on 4 vCPUs (AMD EPYC).", "vibrations by B3LYP-D4 in C-PCM water, in PySCF (3 atoms): 5 s on 4 vCPUs (AMD EPYC).", "def2-TZVPD single points in PySCF, in four functionals in SMD water, and in ωB97M-V also in C-PCM and a vacuum, 8 runs (3 to 19 atoms): 11 to 409 s each on 4 vCPUs (AMD EPYC, Intel Xeon).", "vibrations by B3LYP-D4 in C-PCM water, in PySCF, 6 runs (17 to 30 atoms): 266 to 1,802 s each on 16 vCPUs (AMD EPYC, Intel Xeon).", "a search of outer waters by a learned potential (OrbMol-v2, with a cheap continuum), 8 runs (53 to 66 atoms): 602 to 1,734 s each on 32 vCPUs (AMD EPYC, Intel Xeon).", "relaxation with outer waters by B3LYP-D4 in C-PCM water, in PySCF, 6 runs (53 to 55 atoms): 715 to 1,029 s each on 16 vCPUs (AMD EPYC, Intel Xeon).", "vibrations with outer waters by B3LYP-D4 in C-PCM water, in PySCF, 16 runs (53 to 63 atoms): 1,542 to 3,206 s each on 32 vCPUs (AMD EPYC, Intel Xeon).", "def2-TZVPD single points in PySCF, in three functionals in SMD water, 6 runs (53 to 55 atoms): 912 to 1,221 s each on 16 vCPUs (AMD EPYC, Intel Xeon).", "a search by a learned potential (OrbMol-v2, with a cheap continuum), with single points by B3LYP-D4 in C-PCM water in PySCF (17 atoms): 163 s on 16 vCPUs (AMD EPYC).", "a search by a learned potential (OrbMol-v2, with a cheap continuum), with single points and forces by B3LYP-D4 in C-PCM water in PySCF (33 atoms): 902 s on 16 vCPUs (AMD EPYC).", "relaxation of the likeliest forms by B3LYP-D4 in C-PCM water, in PySCF (30 atoms): 1,187 s on 16 vCPUs (AMD EPYC).", "def2-TZVPD single points in PySCF, in four functionals in SMD water, and in ωB97M-V also in C-PCM and a vacuum, 5 runs (27 to 30 atoms): 600 to 1,063 s each on 8 vCPUs (AMD EPYC).", "relaxation with outer waters by B3LYP-D4 in C-PCM water, in PySCF, 2 runs (63 to 66 atoms): 1,109 to 1,497 s each on 32 vCPUs (AMD EPYC).", "def2-TZVPD single points in PySCF, in three functionals in SMD water, 2 runs (63 to 66 atoms): 1,252 to 1,448 s each on 32 vCPUs (AMD EPYC, Intel Xeon)."]}